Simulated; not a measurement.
{"formula": "Ta3RuN", "space_group": "Cmcm", "property": "orbital make-up of the electronic states", "method": {"name": "r²SCAN, with Löwdin's projections of the states", "program": "our DFT code", "known_error": "In our tests on 61 crystals, our DFT code and VASP agreed within 0.05 eV on a centre and 1 point on a share nine times in ten, but another choice of orbitals often changes a share by 10 to 60% of itself, and typically moves a centre by 0.1 eV, or by 0.3 for an early metal's d and 0.7 for a metal's p."}, "notes": ["Our DFT code projects the states on free atoms' orbitals, made orthogonal by Löwdin's method, and our own script averages over energy, so counts and shares are approximate.", "A shell's centre is the mean energy of the middle 80% of its filled states, over all its element's atoms, and its marks are the means around their 10% and 90% points. Its count includes its share of the bonds, so a formally empty shell has one too.", "What a shell has below the lowest energy that is counted, as in the 2s bands of N, O and F, is left out, so its count can be short.", "Energies are from the Fermi level, and states are counted down to −12 eV. A shell may have gaps between its marks, so its centre is a mean and needn't be a level. Weight in a distant band can pull a mark far out, and the centre too.", "Densities of states are of both spins, and are converged to about 5%, except beside narrow peaks and in dips. Those at the Fermi level are averaged over about 0.1 eV, so beside a steep edge they take in its tail.", "The rest of the states lies in shells that aren't named, such as most elements' outer s, or in no orbital, as between the atoms. Most metals' empty p shells aren't projected on, so their neighbours' counts and shares take in part of that weight.", "These states are calculated without spin–orbit coupling, which would split Ta 5d."], "values": {"filled_shells": {"Ta 5d": {"electrons_per_atom": 3.7, "centre_eV": -3.11, "lower_mark_eV": -6.8, "upper_mark_eV": -0.7}, "Ru 4d": {"electrons_per_atom": 7.3, "centre_eV": -3.13, "lower_mark_eV": -4.5, "upper_mark_eV": -1.3}, "N 2p": {"electrons_per_atom": 4.1, "centre_eV": -6.79, "lower_mark_eV": -8.1, "upper_mark_eV": -3.6}}, "states_at_the_fermi_level_per_eV_per_atom": 0.57, "mean_states_per_eV_per_atom_in_ranges_from_the_fermi_level": {"−1.5 to 0 eV": 0.55, "−0.3 to 0 eV": 0.6, "0 to 0.3 eV": 0.57, "0 to 1.5 eV": 0.64}, "shares_at_the_fermi_level_percent": {"Ta 5d": 66, "Ru 4d": 20, "N 2p": 2, "the rest": 12}, "states_at_the_fermi_level_per_eV_per_atom_of_its_element": {"Ta 5d": 0.62, "Ru 4d": 0.57, "N 2p": 0.071}}, "structure": {"cell": {"a": 3.077, "b": 11.025, "c": 8.52}, "sites": [["Ta", "4c", 0, 0.0426, 0.25], ["Ta", "8f", 0, 0.3682, 0.0487], ["Ru", "4c", 0, 0.746, 0.25], ["N", "4a", 0, 0, 0]], "relaxed_in": "r²SCAN", "starting_structure": "a calculated one from the Alexandria database"}, "ground_state": {"method": "r²SCAN", "program": "our DFT code", "energy_above_hull_meV_per_atom": 79, "magnetic_order": "none"}, "notes_on_the_results": {"notes": ["Within 1.5 eV of the Fermi level the density of states, per eV and atom and averaged over about 0.1 eV, is highest (0.76) at the upper end of that range. Within 1.5 eV of the Fermi level it is lowest (0.34) at −0.65 eV."]}, "run_times": {"this_property": ["Our DFT code, r²SCAN single point with density of states (10 atoms, 576 k-points, 3,872-point k-mesh for the density of states): 44 s on 16 vCPUs (AMD EPYC)."]}}